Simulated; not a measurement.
{"formula": "Sc3CoAu", "space_group": "Fmmm", "property": "relaxed structure and formation energy", "method": {"name": "r²SCAN", "program": "our DFT code", "known_error": "On magnetic metals in our tests, it missed measured formation enthalpies by 0.08 eV per atom and volumes by 2% on average. Its competing phases and elements may have used any of our builds. Put on one zero, their energies agreed within 0.13 meV per atom in nine of ten, but about one magnetic run in fifty ended in another state."}, "notes": ["A learned potential took the relaxation's first steps, and DFT finished it. No distortion of lower symmetry was looked for, except any that an order of spins or orbitals brings, so the crystal may be unstable against one.", "The values with spin–orbit coupling rest on a further run, with no atom moved and the spins started along c. All the others leave it out. In our tests on six compounds, our DFT code and VASP differed by 0.01 eV per atom on average in the coupling's effect on the formation energy.", "The hull is built from a list of measured and predicted phases of these elements, in the same method. Most of those were relaxed by a learned potential and then loosely by DFT, which in a few left the potential's cell as it was.", "In our tests the cohesive energies of 22 transition metals missed by 0.4 eV per atom on average, and a compound carries its elements' errors in proportion.", "The states at the Fermi level are averaged over about 0.1 eV.", "A label such as Sc1 counts that element's sites, in the structure's order.", "The formation energy is relative to hcp Sc (ferromagnetic in r²SCAN, unlike the real metal; the moments lower that metal by about 40 meV per Sc atom), ferromagnetic fcc Co (lower in r²SCAN than its usual form) and fcc Au.", "Our list of phases has no other structure of this formula, so none was compared.", "r²SCAN puts the magnetic metals Cr, Fe and Co too low in energy beside many of their compounds, so one that has been made can seem unstable, most of all where that element is among its competing phases. In our tests, the formation energies of CoSb, Co₂P, Zr₂Co, HfCo₂, FeGe, FeSi and Cr₃Si lay about 0.1 to 0.2 eV per atom above measured ones, but those of Pt's alloys with Cr or Fe (CrPt₃, FePt, FePt₃ and Fe₃Pt) lay about as far below.", "r²SCAN can give a metal moments that are too large, or that the real one lacks, and can choose the wrong order."], "structure": {"cell": {"a": 5.842, "b": 8.904, "c": 14.689}, "sites": [["Sc", "8i", 0, 0, 0.1958], ["Sc", "16m", 0, 0.1891, 0.3913], ["Co", "8f", 0.25, 0.25, 0.25], ["Au", "8g", 0.2246, 0, 0]], "relaxed_in": "r²SCAN", "before_relaxation": {"source": "a calculated one from the Alexandria database", "space_group": "Fmmm", "cell": {"a": 5.84, "b": 8.931, "c": 14.831}, "sites": [["Sc", "8i", 0, 0, 0.1957], ["Sc", "16m", 0, 0.1881, 0.3904], ["Co", "8f", 0.25, 0.25, 0.25], ["Au", "8g", 0.2261, 0, 0]]}}, "values": {"formation_energy_eV_per_atom": -0.403, "energy_above_hull_meV_per_atom": 144, "cohesive_energy_eV_per_atom": 4.45, "band_gap_eV": 0.0, "states_at_fermi_level_per_eV_per_atom": 0.64, "unenhanced_sommerfeld_coefficient_mJ_per_K2_per_mol_of_atoms": 1.5, "density_g_per_cm3": 6.79, "volume_Å3_per_atom": 19.1, "magnetic_order": "antiferromagnetic", "kind_of_order_is_decided_in_this_method": true, "net_moment_μB_per_formula_unit": 0.0, "formation_energy_with_spin_orbit_eV_per_atom": -0.418, "band_gap_with_spin_orbit_eV": 0.0, "states_at_fermi_level_with_spin_orbit_per_eV_per_atom": 0.65, "dimensions_of_bonding": 3, "is_polar": false, "nearest_neighbours_Å": {"Sc–Co": 2.6, "Au–Au": 2.62}, "neighbours": {"Sc1": "4 Co at 2.78 Å, 10 Sc (2 at 3.05, 4 at 3.33 and 4 at 3.61 Å) and 2 Au at 3.16 Å", "Sc2": "2 Co at 2.60 Å, 2 Au at 2.82 Å and 8 Sc at 3.05 to 3.61 Å [2 more Au at 3.45 Å]", "Co": "8 Sc (4 at 2.60 and 4 at 2.78 Å) and 2 Co at 2.92 Å", "Au": "1 Au at 2.62 Å and 6 Sc (4 at 2.82 and 2 at 3.16 Å)"}, "lowest_mixture_of_other_formulas": [{"formula": "Sc2Au", "space_group": "Pnma", "share_of_atoms": 0.6, "formation_energy_eV_per_atom": -0.715, "structure_is_from": "the Materials Project"}, {"formula": "ScCo", "space_group": "Pm-3m", "share_of_atoms": 0.4, "formation_energy_eV_per_atom": -0.295, "structure_is_from": "the Materials Project"}], "energy_above_that_mixture_meV_per_atom": 144}, "run_times": {"relaxation_and_ground_state": ["The learned potential PET-OMat, first guess at the structure, which DFT may not use (10 atoms): 9 s on 4 vCPUs (AMD EPYC).", "Our DFT code, r²SCAN single point, 5 runs (10 atoms): from 11 s (240 k-points, light settings) to 56 s (240 k-points, spin-polarised, light settings) on 4 vCPUs, summing to 3.0 min.", "Our DFT code, r²SCAN single point, 11 runs (spin-polarised): from 18 s (20 atoms, 120 k-points, light settings) to 2.1 min (20 atoms, 180 k-points, light settings) on 16 vCPUs (AMD EPYC), summing to 7.1 min.", "Our DFT code, r²SCAN relaxation, 5 runs (spin-polarised): from 35 s (10 atoms, 245 k-points, 7 steps) to 90 s (20 atoms, 252 k-points, 4 steps) on 16 vCPUs (AMD EPYC), summing to 4.6 min.", "Our DFT code, r²SCAN single point with band energies (20 atoms, 252 k-points, bands at 118 k-points, spin-polarised): 98 s on 16 vCPUs (AMD EPYC).", "Our DFT code, r²SCAN single point with density of states (20 atoms, 60 k-points, 480-point k-mesh for the density of states, spin-polarised): 36 s on 16 vCPUs (AMD EPYC).", "Our DFT code, r²SCAN+SOC single point with density of states (20 atoms, 60 k-points, 480-point k-mesh for the density of states): 2.9 min on 16 vCPUs (AMD EPYC).", "Together these used 4.7 vCPU-hours."]}}